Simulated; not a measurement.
{"formula": "CaLa5S8", "space_group": "I-4", "property": "relaxed structure and formation energy", "method": {"name": "r²SCAN", "program": "dft", "known_error": "On compounds other than oxides and halides in our tests, it missed measured formation enthalpies by 0.06 eV per atom and volumes by 1.6% on average. Its competing phases and elements may have used any of our builds. Put on one zero, their energies agreed within 0.13 meV per atom in nine of ten, but about one magnetic run in fifty ended in another state."}, "notes": ["A learned potential took the relaxation's first steps, and DFT finished it. No distortion of lower symmetry was looked for, except any that an order of spins or orbitals brings, so the crystal may be unstable against one.", "The hull is built from a list of measured and predicted phases of these elements, in the same method. Most of those were relaxed by a learned potential and then loosely by DFT, which in a few left the potential's cell as it was.", "The states at the Fermi level are averaged over about 0.1 eV.", "A label such as La1 counts that element's sites, in the structure's order.", "The formation energy is relative to fcc Ca, double hcp La and orthorhombic S₈.", "Our list of phases has no other structure of this formula, so none was compared."], "values": {"formation_energy_eV_per_atom": -2.476, "energy_above_hull_meV_per_atom": 21, "cohesive_energy_eV_per_atom": 5.72, "band_gap_eV": 0.0, "states_at_fermi_level_per_eV_per_atom": 0.53, "unenhanced_sommerfeld_coefficient_mJ_per_K2_per_mol_of_atoms": 1.26, "density_g_per_cm3": 4.94, "volume_Å3_per_atom": 23.81, "magnetic_order": "none", "dimensions_of_bonding": 3, "is_polar": false, "nearest_neighbours_Å": {"Ca–S": 2.89, "La–S": 2.92}, "neighbours": {"Ca": "8 S (4 at 2.89 and 4 at 3.17 Å)", "La1": "8 S (4 at 2.94 and 4 at 3.11 Å)", "La2": "8 S at 2.92 to 3.21 Å", "S1": "1 Ca at 2.89 Å and 5 La at 2.92 to 3.21 Å", "S2": "5 La at 2.92 to 3.11 Å and 1 Ca at 3.17 Å"}, "lowest_mixture_of_other_formulas": [{"formula": "La2S3", "space_group": "Pnma", "share_of_atoms": 0.714, "formation_energy_eV_per_atom": -2.517, "structure_is_from": "the Materials Project"}, {"formula": "CaS", "space_group": "Fm-3m", "share_of_atoms": 0.143, "formation_energy_eV_per_atom": -2.461, "structure_is_from": "the Materials Project"}, {"formula": "LaS", "space_group": "Fm-3m", "share_of_atoms": 0.143, "formation_energy_eV_per_atom": -2.435, "structure_is_from": "the Materials Project"}], "energy_above_that_mixture_meV_per_atom": 21}, "structure": {"cell": {"a": 8.725, "c": 8.756}, "sites": [["Ca", "2a", 0, 0, 0], ["La", "2c", 0, 0.5, 0.25], ["La", "8g", 0.1288, 0.2487, 0.6298], ["S", "8g", 0.0696, 0.3198, 0.9521], ["S", "8g", 0.0763, 0.1767, 0.3066]], "relaxed_in": "r²SCAN", "before_relaxation": {"source": "a calculated one from the Alexandria database", "space_group": "I-4", "cell": {"a": 8.714, "c": 8.74}, "sites": [["Ca", "2a", 0, 0, 0], ["La", "2c", 0, 0.5, 0.25], ["La", "8g", 0.1285, 0.2488, 0.6295], ["S", "8g", 0.0703, 0.3214, 0.9522], ["S", "8g", 0.0767, 0.1764, 0.3056]]}}, "notes_on_the_results": {"notes": ["Through its 8 S, Ca shares faces with 8 La, edges with 4 La, and corners with 8 La. Through its 8 S, La1 shares faces with 8 La, edges with 4 Ca, and corners with 8 La. Through its 8 S, La2 shares faces with 2 Ca and 6 La, edges with 4 La, and corners with 2 Ca and 6 La.", "The relaxed crystal is itself among the listed phases, one from Alexandria.", "No lower state came from starting with parallel spins.", "Its Fermi level lies about 0.5 eV above a gap of about 2.4 eV, with 1 electron between them for every 14 atoms."]}, "run_times": {"relaxation_and_ground_state": ["The learned potential PET-MAD, first guess at the structure, which DFT may not use (14 atoms): 13 s on 4 vCPUs (Intel Xeon).", "r²SCAN single point, 5 runs (14 atoms): from 10 s (96 k-points, light settings) to 39 s (256 k-points) on 4 vCPUs, summing to 2.4 min.", "r²SCAN relaxation (14 atoms, 108 k-points, 4 steps): 27 s on 4 vCPUs (AMD EPYC 9R45).", "r²SCAN single point with band energies (14 atoms, 192 k-points, bands at 128 k-points): 2.9 min on 4 vCPUs (Intel Xeon Platinum 8375C).", "Together these used 24 vCPU-minutes."]}}